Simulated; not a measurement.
{"film": "amorphous In–Ga–Zn oxide (In:Ga:Zn = 1:2:1)", "defect": "two H in an oxygen vacancy", "series": "Pairs of H in oxygen vacancies in amorphous In–Ga–Zn oxide (In:Ga:Zn = 1:2:1), from site to site", "method": "Plane-wave PAW DFT in our DFT code, at the one k-point (¼, ¼, ¼) and at the film's own fixed lattice. r²SCAN found the structures, with the middle of a smooth cutoff at 330 eV in the searches and then at 540 eV. HSE06, DD-PBE0 and HISS are single points at those structures, at 510 eV. DD-PBE0 has 1/ε∞ = 0.287 of exact exchange, by the film's calculated ε∞, and HISS is a double range-separated hybrid. An even number of electrons was relaxed without spin, and then tested for a lower magnetic state in r²SCAN, but in the hybrids only at saddles with a narrow gap. \"HSE06, relaxed\" is no single point, but has each structure converged again in HSE06. At each charge DFT relaxed starting structures about the site, and for a full shell that stayed there a learned potential proposed more. The lowest form at the site was taken, which needn't be the lowest in the cell. Where hops were searched, it then settled, step by step, into any lower minimum that it reaches with its electrons kept, either over less than 0.2 eV or, if that minimum is no hop away, by a way no higher than its lowest hop. Values are for the settled form unless they say otherwise. At charge 0 only forms with both H on metals were searched, and others may lie lower. At +2, which was searched less widely, the pair is H₂, or one H on metal with a hydroxyl near it. A formation energy has the Fermi level at the conduction edge, counts O from ½O₂ and H from ½H₂ at rest, and has Kumagai and Oba's correction for a charge's images. A level (q/q′) is the Fermi level at which those charges tie. Levels are counted from the same method's conduction edge in the perfect cell, with its atoms at rest, so a negative one is in the gap and a positive one in the band. That edge is at Γ, from a 2×2×2 mesh. Electrons that spread over more than a quarter of the atoms are the band's, and give no value. Atoms' shares and charges, lengths and harmonic wavenumbers are r²SCAN's. A free energy adds the ideal gas and three modes for each atom that comes or goes, and no other change in the film's vibrations or edges. To see whether the glass itself had relaxed, each full shell's form was undone, with any missing O put back in the best of up to 25 holes. A form one hop away wasn't, and may include such a gain. It's the end of one of the lowest few hops, and others may end lower. In, Ga and Zn count as bonded to O within 2.65, 2.35 and 2.5 Å, and to H within 2.45, 2.2 and 2.25. A bond to O is broken or made if it passes that by 0.15 Å on both sides. Coordinates are in Å from the O, the vacant site, the H or the middle of two H.", "film's_making": "The film is modelled by 8 cubic, periodic and stoichiometric cells of 171 atoms, with no surface and no hydrogen of their own. A learned potential cooled each from a melt, at 10 K/ps from 1,900 to 700 K, at no pressure. r²SCAN relaxed the cells to zero pressure, though a cube keeps a shear stress of about 1 GPa, and aged them: it put a vacancy (neutral, and +2) or a proton at each O, or a hydride beside each metal atom, relaxed, undid that and relaxed again, and kept any form that was over 0.04 eV lower with no O–O or metal–metal bond. A wider search can still find lower ones. A sputtered or ALD film isn't made so, and its structure may differ.", "known_errors": "At 34 sites r²SCAN's search was repeated with twice the effort and another seed. Of their 60 forms, 49 kept their energy within 0.05 eV. Seven came out lower, by up to 0.4 eV (about 30% of r²SCAN's gap), and four higher, by up to 0.75. Forms in five compositions were relaxed again in cells eight times as large, in r²SCAN at the lower cutoff and with no new search. Some bare vacancies then gave their electrons to the band, and fell by 0.4 to 1.5 eV (30% of r²SCAN's gap or more), so the small cell can hold forms that a film wouldn't. They were all three neutral ones whose filled level lay within 0.3 eV of the conduction edge, three of 13 from there to 0.7, and seven of nine at +1 within 0.6, but none of 13 deeper forms. With electrons kept at the defect, 39 levels moved by 0.05 eV (root mean square; 4% of that gap), and 81 formation energies by 0.06, but 20 others, in which more than five atoms move over 0.5 Å, by 0.18 (15%). At the same structures, 16 r²SCAN levels differed in VASP by 0.04 eV, and 40 formation energies by 0.07 (root mean squares; 3 and 5% of the gap). From each method's conduction edge, 29 levels lay on average 0.57 eV higher in r²SCAN than in the RPA with G₀W₀'s edge, and 0.40 higher in HSE06 (19 and 14% of G₀W₀'s gap). DD-PBE0's and HISS's differed from the RPA's by 2 and 5% of it (root mean squares), though their gaps are 17% wider.", "lab_check": "We found no measured thermodynamic level or formation energy of this defect in an amorphous film, so those and their trends with composition are unchecked. HSE06's gap of amorphous InGaZnO₄ is 21% under measured ones, and DD-PBE0's and HISS's are 8 to 9% over.", "cell": {"atoms": "In18 Ga36 Zn18 O99", "side_Å": 12.83, "film's_density_g/cm³": 5.66}, "site": "cell 3, site 150 (InGa2Zn), an O that was chosen at random, apart from its cell's others", "that_O_in_the_perfect_film": {"its_metals_(and_how_many_O_each_has)": "Ga at 1.95 Å (4 O), Ga at 1.98 Å (5 O), Zn at 2.03 Å (4 O), In at 2.16 Å (5 O)", "Bader_charge_e": -1.32, "electron's_potential_energy_over_the_mean_at_O_eV": -0.36, "atoms_within_3.5_Å_xyz": "O 0.00 0.00 0.00; Ga -0.58 0.91 -1.63; Ga -1.39 -1.13 0.84; Zn 1.52 -1.17 -0.68; In 0.63 1.70 1.16; O -1.35 2.27 -0.70; O -1.11 -2.53 -0.38; O -2.77 0.10 0.73; O 1.71 -2.21 0.94; O 1.44 0.25 2.58; O -1.71 -0.33 -2.41; O 0.89 1.18 -2.68; O -0.78 -1.57 2.52; O 3.05 0.01 -0.89; Ga 1.07 -1.58 2.58; O 1.04 -1.85 -2.45; O 1.42 2.88 -0.41; O -1.05 2.44 2.14; Zn 2.52 1.72 -1.58"}, "cell's_gap_eV": {"r²SCAN": 1.67, "HSE06": 2.81, "DD-PBE0": 3.88, "HISS": 3.77, "HSE06, relaxed": 2.84}, "calculated_static_permittivity_in_the_correction": 12.2, "charges": [{"charge": "+2", "starting_structures": "31, of which 1 went to another place or bonding", "hydrogen_is": "one H on metal and a hydroxyl", "hydrogen": [{"nearest_O_Å": 2.563, "its_metals": "Zn at 1.70 Å (3 O), In at 1.95 Å (5 O)", "other_H_Å": 3.106, "Bader_charge_e": -0.47}, {"nearest_O_Å": 0.966, "next_O_Å": 2.67, "between_those_O_Å": 3.17, "nearest_O's_metals": "Zn at 2.03 Å (4 O), Zn at 2.05 Å (4 O), Zn at 2.17 Å (3 O)", "other_H_Å": 3.106, "Bader_charge_e": 0.56}], "from_the_chosen_site_Å": 1.77, "film's_change": {"furthest_move": "Ga by 0.89 Å", "move_over_0.5_Å": "1 Ga and 1 O", "bonds_broken": "1 Ga–O", "bonds_made": "1 Ga–O"}, "atoms_within_3.5_Å_xyz": "H -1.54 -0.15 0.08; H 1.54 0.15 -0.08; Zn -0.53 -1.30 -0.67; O 1.23 -0.07 -0.96; In -1.24 1.54 1.01; O -0.02 -2.25 0.90; O -0.33 0.15 2.47; Zn 0.68 1.74 -1.75; O -0.28 2.79 -0.44; Ga -0.69 -1.67 2.56; O -0.83 1.11 -2.83; O -0.76 -1.90 -2.46; Zn 2.70 -1.12 -1.88; O -2.83 1.98 -0.53", "H's_wavenumbers_cm⁻¹": [3744, 1474, 864, 833, 651, 607], "formation_energy_eV": {"r²SCAN": 2.88, "HSE06": 3.15, "DD-PBE0": 4.07, "HISS": 4.13, "HSE06, relaxed": 3.21}, "of_which_the_images'_correction_in_r²SCAN_eV": 0.41, "to_add_for_a_free_energy_eV": {"for its O, against 0.2 bar of O₂": {"100 °C": -0.4}, "for its H, against 0.05 bar of H₂": {"100 °C": 0.74}, "note": "Those two gases can't be in equilibrium together. In H₂, water sets a far lower potential for O, which wasn't calculated."}}, {"charge": "+1", "starting_structures": "3, of which 3 gave electrons to the conduction band", "no_form": "r²SCAN found none here, and the hybrids weren't tried."}, {"charge": "0", "starting_structures": "39", "hydrogen_is": "two H on metals", "hydrogen": [{"nearest_O_Å": 2.575, "its_metals": "Ga at 1.66 Å (4 O), Zn at 1.92 Å (3 O), In at 2.40 Å (5 O)", "other_H_Å": 2.479, "Bader_charge_e": -0.49}, {"nearest_O_Å": 2.321, "its_metals": "In at 1.79 Å (5 O), Zn at 2.02 Å (4 O)", "other_H_Å": 2.479, "Bader_charge_e": -0.42}], "from_the_chosen_site_Å": 1.07, "film's_change": {"furthest_move": "Ga by 1.02 Å", "move_over_0.5_Å": "1 Ga and 4 O", "bonds_broken": "1 Ga–O and 1 Zn–O", "bonds_made": "1 Ga–O and 1 Zn–O"}, "atoms_within_3.5_Å_xyz": "H -1.07 -0.62 -0.03; H 1.07 0.62 0.03; Zn 0.46 -1.36 -0.92; In -0.29 1.50 0.77; O 0.20 -0.01 2.48; O 0.74 -2.33 0.70; O 1.86 -0.39 -1.90; O -1.87 1.77 -0.83; Zn 1.51 1.51 -1.73; Ga -2.34 -1.47 0.63; Ga 0.04 -1.83 2.39; O 0.54 2.96 -0.84; Ga -1.66 1.27 -2.67; O -0.03 -2.15 -2.64; O 0.07 1.25 -3.25; O -2.03 2.15 1.85", "H's_wavenumbers_cm⁻¹": [1592, 1569, 922, 831, 705, 512], "formation_energy_eV": {"r²SCAN": 4.4, "HSE06": 4.28, "DD-PBE0": 4.29, "HISS": 4.49, "HSE06, relaxed": 4.26}, "to_add_for_a_free_energy_eV": {"for its O, against 0.2 bar of O₂": {"100 °C": -0.4}, "for its H, against 0.05 bar of H₂": {"100 °C": 0.61}, "note": "Those two gases can't be in equilibrium together. In H₂, water sets a far lower potential for O, which wasn't calculated."}}], "level_(+2/0)_from_the_conduction_edge_eV": {"r²SCAN": 0.76, "HSE06": 0.56, "DD-PBE0": 0.11, "HISS": 0.18, "HSE06, relaxed": 0.52}, "stable_charge_at_the_conduction_edge,_before_any_hop": {"r²SCAN": "+2", "HSE06": "+2", "DD-PBE0": "+2", "HISS": "+2", "HSE06, relaxed": "+2"}, "those_methods_agree_on_it": true, "formation_energy_of_this_site's_vacancy_with_no_H,_before_any_settling_elsewhere,_by_charge_eV": {"+2": {"r²SCAN": 3.68, "HSE06": 3.94, "DD-PBE0": 4.9, "HISS": 5.02, "HSE06, relaxed": 4.0}, "0": {"r²SCAN": 3.72, "HSE06": 3.52, "DD-PBE0": 3.61, "HISS": 3.99, "HSE06, relaxed": 3.52}}, "energy_of_filling_it_from_H₂,_for_each_H,_with_electrons_at_the_conduction_edge_eV": {"from charge 0 to 0": {"r²SCAN": 0.34, "HSE06": 0.38, "DD-PBE0": 0.34, "HISS": 0.25, "HSE06, relaxed": 0.37}, "from charge +2 to 0": {"r²SCAN": 0.36, "HSE06": 0.17, "DD-PBE0": -0.31, "HISS": -0.27, "HSE06, relaxed": 0.13}}, "notes": ["At charge +2, the film doesn't go back once the defect is undone, but in r²SCAN stays 0.26 eV over where it began.", "At charge 0, the film doesn't go back once the defect is undone, but in r²SCAN stays 0.26 eV over where it began."], "note_on_the_runs": "A run of rough relaxations has up to four, with the time of all and the steps of the longest.", "run_times": ["rough r²SCAN relaxations of a search, in our DFT code, 43 runs (171 to 172 atoms): 50 to 602 s each on 8 vCPUs (AMD EPYC).", "relaxations with a learned potential, and not DFT, 2 runs (172 atoms): 7 to 9 s each on one shared H100.", "r²SCAN relaxation and single point, in our DFT code, 4 runs (171 to 172 atoms): 227 to 247 s each on 8 vCPUs (AMD EPYC).", "single points in HSE06, DD-PBE0, HISS, with the search for lower states, in our DFT code, 3 runs (171 to 172 atoms): 42 to 83 s each on one H200.", "HSE06 relaxation and single point, in our DFT code, 3 runs (171 to 172 atoms): 21 to 29 s each on one H200.", "r²SCAN force constants by finite differences, in our DFT code, 3 runs (171 to 172 atoms): 285 to 737 s each on 8 vCPUs (AMD EPYC).", "the molecule O₂ in each method, in our DFT code (2 atoms): 88 s on one H200.", "the molecule H₂ in each method, in our DFT code (2 atoms): 43 s on one H200.", "r²SCAN relaxation and single point, in our DFT code (171 atoms): 15 s on one H200.", "single points in r²SCAN, HSE06, DD-PBE0, HISS, with the search for lower states, in our DFT code (171 atoms): 118 s on one H200.", "single points in HSE06, with the search for lower states, in our DFT code (171 atoms): 37 s on one H200."]}